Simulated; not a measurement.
{"formula": "CaV(PO4)2", "space_group": "C2/m", "property": "band gap and magnetic moments under pressure", "method": {"name": "r²SCAN+U (U = 1 eV on V), from cells of slightly less and more volume with the shape and atoms relaxed, at 0 K", "program": "dft", "known_error": "In our tests of r²SCAN on nine mostly stiff crystals without moments, the gap's dE/d ln V was on average 1.0 eV from the measured one and its dE/dP 7 meV per GPa, though a soft crystal's error per GPa can be many times that, and those tests say nothing of a magnet's slopes."}, "notes": ["The remaining notes are on the crystal's structure and ground state.", "r²SCAN+U can choose the wrong magnetic order, or give one to a crystal that really has none.", "A U can give moments to a compound with one d electron that really has none, as it does the metal SrVO₃, and VO₂, whose ions really pair."], "caution": "Some of these results are doubtful; see the notes after them.", "values": {"gap_slope_with_pressure_meV_per_GPa": -0.9, "gap_slope_with_log_volume_eV": 0.07, "least_direct_gap_slope_with_log_volume_eV": -0.26, "log_moment_slope_with_log_volume": 0.26, "hydrostatic_bulk_modulus_GPa": 73.4}, "structure": {"cell": {"a": 7.852, "b": 5.22, "c": 7, "beta": 92.86}, "sites": [["Ca", "2a", 0, 0, 0], ["V", "2c", 0, 0, 0.5], ["P", "4i", 0.3641, 0, 0.7261], ["O", "4i", 0.2298, 0, 0.5554], ["O", "4i", 0.2889, 0, 0.9186], ["O", "8j", 0.0266, 0.2554, 0.2953]], "relaxed_in": "r²SCAN+U (U = 1 eV on V)", "starting_structure": "a calculated one from the Open Quantum Materials Database"}, "ground_state": {"method": "r²SCAN+U", "program": "dft", "energy_above_hull_meV_per_atom": 0, "band_gap_eV": 1.58, "magnetic_order": "antiferromagnetic"}, "notes_on_the_results": {"notes": ["With 2% less and more volume (steps of 0.02 in ln V), and the shape and atoms relaxed, in the same magnetic order, the pressure changes by +1.53 and −1.40 GPa, which is a bulk modulus of 73.4 GPa. Each 1% of volume changes a by 0.45%, b by 0.09% and c by 0.44%, and the angles too.", "The r²SCAN+U gap changes by −2 meV when squeezed and by +1 meV when stretched, so dE/d ln V is 0.07 eV and dE/dP is −0.9 meV per GPa.", "The least direct gap changes by +3 meV when squeezed and by −7 meV when stretched, so its dE/d ln V is −0.26 eV and its dE/dP is 3.5 meV per GPa. The two sides differ, so that slope is rough.", "The integral of the spin density's size, which is 0.10 μB per atom, changes by −0.52% when squeezed and by +0.53% when stretched, so d ln m/d ln V is 0.26.", "A slope of under 1 eV in the volume is within the method's error, so even its sign is unsure."]}, "run_times": {"this_property": ["r²SCAN+U relaxation in a fixed cell, 11 runs (24 atoms, 160 k-points, spin-polarised): from 63 s (4 steps) to 93 s (6 steps) on 16 vCPUs (AMD EPYC), summing to 14 min.", "r²SCAN+U single point with band energies, 3 runs (24 atoms, 160 k-points, spin-polarised): from 42 s to 59 s (both of those: bands at 84 k-points) on 16 vCPUs (AMD EPYC), summing to 2.4 min.", "Together these used 4.5 vCPU-hours."]}}